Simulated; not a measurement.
{"formula": "Yb4Bi3", "space_group": "I-43d", "property": "magnetic ground state among collinear orders", "method": {"name": "r²SCAN+rVV10", "program": "dft", "known_error": "On compounds of Ce, Yb and the actinides in our tests, it told rightly whether a magnet has a net moment or is an antiferromagnet in 29 of 41, and gave moments to 30 of 43 that have no magnetic order. Its competing phases and elements may have used any of our builds. Put on one zero, their energies agreed within 0.13 meV per atom in nine of ten, but about one magnetic run in fifty ended in another state."}, "notes": ["The moments are spins alone, and a site's is that within a sphere whose radius is about 0.4 of its atom's shortest bond.", "The values with spin–orbit coupling rest on a further run, with no atom moved and the spins started along c. All the others leave it out.", "r²SCAN binds trivalent Yb too weakly, by about 0.6 eV for each Yb atom beyond its usual error, and divalent YbCl₂ by 0.4, in our tests against measurement."], "caution": "Some of these results are doubtful; see the notes after them.", "values": {"magnetic_order": "ferromagnetic", "kind_of_order_is_decided_in_this_method": false, "net_moment_μB_per_formula_unit": 0.87, "magnetisation_T": 0.048, "site_moments_μB": {"Yb": [0.22, 0.19]}, "spin_polarisation_at_fermi_level_percent": -94, "with_spin_orbit": {"sizes_of_spin_moments_μB": {"Yb": 0.12}, "net_spin_moment_μB_per_formula_unit": 0.47}, "without_it_on_the_same_k_points": {"sizes_of_spin_moments_μB": {"Yb": 0.22}, "net_spin_moment_μB_per_formula_unit": 0.93}, "list_of_orders": [{"order": "spins opposed in 1/3 of the Yb–Yb pairs at 3.61 Å, half at 4.08 Å and 2/3 at 5.94 Å", "energy_meV_per_magnetic_atom": -3.5}, {"order": "parallel spins", "energy_meV_per_magnetic_atom": -3.2}, {"order": "spins opposed in half of the Yb–Yb pairs at 3.61 Å, half at 4.08 Å and half at 5.94 Å", "energy_meV_per_magnetic_atom": -3.1}, {"order": "spins opposed in 2/3 of the Yb–Yb pairs at 3.61 Å, half at 4.08 Å and 2/3 at 5.94 Å", "energy_meV_per_magnetic_atom": -3.0}, {"order": "spins opposed in all of the Yb–Yb pairs at 3.61 Å, half at 4.08 Å and none at 5.94 Å", "energy_meV_per_magnetic_atom": 2.4}]}, "structure": {"cell": {"a": 9.429}, "sites": [["Yb", "16c", 0.0734, 0.0734, 0.0734], ["Bi", "12a", 0.375, 0, 0.25]], "relaxed_in": "r²SCAN+rVV10", "starting_structure": "a calculated one from the Materials Project"}, "ground_state": {"method": "r²SCAN+rVV10", "program": "dft", "energy_above_hull_meV_per_atom": 0}, "notes_on_the_results": {"notes": ["By their coarse meshes of k-points, the list's energies can be several meV off.", "The polarisation is averaged over about 0.1 eV, and is negative since it favours the minority spin.", "The magnetic order is undecided, since the lowest states are too close to rank with confidence. One of them has opposed spins and no net moment, and the values are for another. DFT often gives a metal weak moments that the real one lacks, so this one's may not be real.", "This is the lowest state found from 17 collinear starts. The list's distances and energies, per Yb, are from rougher runs with fewer k-points, on the structure relaxed from parallel spins. With the full k-points, and relaxed only where that promised a gain, the best other state lies within 0.1 meV per Yb of it. The list leaves out further states, from −3.0 up.", "r²SCAN puts ytterbium's filled 4f states too high, which often closes a gap, and then makes its magnetic order and spin polarisation unreliable. In that functional the crystal's electrons nearly fill whole bands, so the real one may well be a semiconductor.", "Spin–orbit coupling takes the ground state's density of states at the Fermi level from 2.06 to 6.88 per eV per atom. So large a change may come from a sharp peak, and is then unreliable.", "Its moment on Yb probably comes from its 4f states lying too high, since divalent Yb has none."]}}